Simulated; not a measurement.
{"formula": "ZrNi4Rh", "space_group": "F-43m", "property": "plasma frequency and Fermi velocity", "method": {"name": "r²SCAN", "program": "The DFT code and BoltzTraP2 26.3.1", "known_error": "In our tests on 28 metals, its plasma frequencies missed the measured ones by 13% in the median and were mostly too high, most of all in the magnets Fe and FeSn, at 1.7 and 2.6 times the measured."}, "notes": ["BoltzTraP2 interpolated the bands from 220 irreducible k-points. The sums over the Fermi surface are at 300 K, without spin–orbit coupling. The plasma frequency is Drude's, unscreened. All electrons are taken to have one mean free path λ, which isn't calculated. Correlations that make electrons heavier are left out.", "These are the figures of the magnetic order that is given, and can change much with that order."], "caution": "The crystal's structure or ground state is in some doubt; see the notes after the results.", "values": {"plasma_frequency_eV": 3.14, "rms_fermi_velocity_1e5_m_per_s": 2.27, "resistivity_times_mean_free_path_1e-16_ohm_m2": 12.4, "spin_polarisation_of_current_percent": -8}, "structure": {"cell": {"a": 6.712}, "sites": [["Zr", "4a", 0, 0, 0], ["Ni", "16e", 0.6235, 0.6235, 0.6235], ["Rh", "4c", 0.25, 0.25, 0.25]], "relaxed_in": "r²SCAN", "starting_structure": "a calculated one from the Alexandria database"}, "ground_state": {"method": "r²SCAN", "program": "dft", "energy_above_hull_meV_per_atom": 0, "magnetic_order": "ferromagnetic"}, "notes_on_the_results": {"notes": ["The mean plasma frequency is 2.14 eV for the majority spin and 2.31 eV for the minority spin, which add in squares. In these sums the two spins have 0.22 and 0.71 states per eV and atom, with root-mean-square velocities of 3.18 and 1.90 × 10⁵ m/s. With one relaxation time, the current's spin polarisation is 8%, in favour of the minority spin.", "The remaining notes are on the crystal's structure and ground state.", "DFT often gives a metal weak moments that the real one lacks, so this one's may not be real.", "The ground state leaves out spin–orbit coupling, which is strong on Rh, and can change or remove the moments, and with them the order and any gap."]}, "run_times": {"this_property": ["r²SCAN single point with band energies, 2 runs (6 atoms, 12×12×12 k-mesh, spin-polarised): 28 s (bands at 45 k-points) and 33 s (bands at 104 k-points) on 4 vCPUs (AMD EPYC).", "r²SCAN single point with band energies, 3 runs (6 atoms, 12×12×12 k-mesh, spin-polarised): from 19 s (bands at 220 k-points) to 22 s (bands at 320 k-points) on 16 vCPUs (AMD EPYC), summing to 62 s.", "BoltzTraP2, band interpolation and Boltzmann transport, 3 runs (6 atoms, 12 bands): from 11 s (45 irreducible k-points) to 13 s (220 irreducible k-points) on 4 vCPUs (AMD EPYC), summing to 36 s.", "Together these used 23 vCPU-minutes."]}}